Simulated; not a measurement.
{"series": "Fluorite oxides with 2 Dy on cation sites and 1 anion vacancy, in a cell of 32 formula units, stress-free", "what_changes": "the host", "about": "These values are gathered from the members' own records, and the series may have further members that aren't given here. A pair of members is compared in the methods that have both. The methods disagree on it if two put it in opposite orders, each by more than any stated margin, and it's otherwise too close to tell if one is within that margin. Signs are counted likewise. A percentage is null where the mean size is within the margin. Agreement between methods doesn't show that they're right.", "quantities": [{"quantity": "the monoclinic (P2₁/c) phase's energy over the polar phase's, in meV per formula unit", "methods_and_checks": ["DFT, from structures that the learned potential PET-MAD proposed. Each semilocal functional has its own relaxations, and any other method is a single point on those of r²SCAN+rVV10. The nearest checks against measurements follow, for r²SCAN+rVV10. The tetragonal phase's energy over the monoclinic's at 0 K, against the heats of that change in hot HfO2 and ZrO2: 28% too high on 2 values (mark 30%); the change is 98% off. This missed our marks. Whether the dopants with which one lab found a high remanent polarisation (Y, La, Sr, Ba, Nd, Sm and Er) favour polar over monoclinic HfO2, at 6.25%, more than those with a low one (Al, Ga, In, Mg, Co and Ni): 42 of 42 pairs go the right way. This met our marks. The order within either group wasn't tested. Which way HfO2's phases move with more Y, Sr, Ba, Mg or Ce, against experiment: 5 of 6 go the right way. This met our marks. The wrong one is Mg's."], "members": [{"member": "Hf0.5Zr0.5O2", "r²SCAN+rVV10": -27.6, "r²SCAN": -45.5, "PBEsol": -45.6, "LDA": -32.1, "HSE06": -57.9}, {"member": "HfO2", "r²SCAN+rVV10": -32.8, "r²SCAN": -51.3, "PBEsol": -50.0, "LDA": -37.5, "HSE06": -61.5}, {"member": "ZrO2", "r²SCAN+rVV10": -24.9, "r²SCAN": -42.0, "PBEsol": -43.4, "LDA": -29.0, "HSE06": -55.6}], "agreement": {"margin": 2.0, "all methods": {"on_each_member's_sign": {"agree": 3, "disagree": 0}, "on_each_pair's_order": {"agree": 3, "disagree": 0}}, "r²SCAN against r²SCAN+rVV10": {"on_each_member's_sign": {"agree": 3, "disagree": 0}, "on_each_pair's_order": {"agree": 3, "disagree": 0}, "mean_difference": -17.8, "mean_absolute_difference_as_percent_of_the_mean_size": 62.7, "mean_absolute_difference_in_changes_between_members_as_percent_of_their_mean_size": 17.7}, "PBEsol against r²SCAN+rVV10": {"on_each_member's_sign": {"agree": 3, "disagree": 0}, "on_each_pair's_order": {"agree": 3, "disagree": 0}, "mean_difference": -17.9, "mean_absolute_difference_as_percent_of_the_mean_size": 63.0, "mean_absolute_difference_in_changes_between_members_as_percent_of_their_mean_size": 16.5}, "LDA against r²SCAN+rVV10": {"on_each_member's_sign": {"agree": 3, "disagree": 0}, "on_each_pair's_order": {"agree": 3, "disagree": 0}, "mean_difference": -4.43, "mean_absolute_difference_as_percent_of_the_mean_size": 15.6, "mean_absolute_difference_in_changes_between_members_as_percent_of_their_mean_size": 7.6}, "HSE06 against r²SCAN+rVV10": {"on_each_member's_sign": {"agree": 3, "disagree": 0}, "on_each_pair's_order": {"agree": 3, "disagree": 0}, "mean_difference": -29.9, "mean_absolute_difference_as_percent_of_the_mean_size": 105.2, "mean_absolute_difference_in_changes_between_members_as_percent_of_their_mean_size": 25.3}}}, {"quantity": "the tetragonal (P4₂/nmc) phase's energy over the polar phase's, in meV per formula unit", "methods_and_checks": ["DFT, from structures that the learned potential PET-MAD proposed. Each semilocal functional has its own relaxations, and any other method is a single point on those of r²SCAN+rVV10. The nearest checks against measurements follow, for r²SCAN+rVV10. The tetragonal phase's energy over the monoclinic's at 0 K, against the heats of that change in hot HfO2 and ZrO2: 28% too high on 2 values (mark 30%); the change is 98% off. This missed our marks. Whether the dopants with which one lab found a high remanent polarisation (Y, La, Sr, Ba, Nd, Sm and Er) favour polar over monoclinic HfO2, at 6.25%, more than those with a low one (Al, Ga, In, Mg, Co and Ni): 42 of 42 pairs go the right way. This met our marks. The order within either group wasn't tested. Which way HfO2's phases move with more Y, Sr, Ba, Mg or Ce, against experiment: 5 of 6 go the right way. This met our marks. The wrong one is Mg's."], "members": [{"member": "Hf0.5Zr0.5O2", "r²SCAN+rVV10": 18.9, "r²SCAN": 24.5, "PBEsol": 17.8, "LDA": 1.5, "HSE06": 22.2}, {"member": "HfO2", "note": "Its own record lists a doubt. Of the Hf and Zr that could have eight bonds in the tetragonal cell, fewer keep them in r²SCAN (38%) than in r²SCAN+rVV10 (99%). So that cell has distorted there, and part of the difference between the functionals is one of structure.", "r²SCAN+rVV10": 40.4, "PBEsol": 37.1, "LDA": 25.5, "HSE06": 38.5}, {"member": "ZrO2", "r²SCAN+rVV10": -3.1, "r²SCAN": 3.6, "PBEsol": -2.6, "LDA": -22.9, "HSE06": 4.2}]}, {"quantity": "the polar phase's gap, in eV", "methods_and_checks": ["DFT, from structures that the learned potential PET-MAD proposed. Each semilocal functional has its own relaxations, and any other method is a single point on those of r²SCAN+rVV10. The gap counts a defect's level. The nearest checks against measurements follow. The HSE06 gap, against a film of Hf0.5Zr0.5O2: 6% too high on 1 value (mark 10%). This met our marks."], "members": [{"member": "Hf0.5Zr0.5O2", "r²SCAN+rVV10": 3.77, "r²SCAN": 3.84, "PBEsol": 3.38, "LDA": 3.34, "HSE06": 4.88}, {"member": "HfO2", "r²SCAN+rVV10": 3.8, "r²SCAN": 3.89, "PBEsol": 3.4, "LDA": 3.36, "HSE06": 4.92}, {"member": "ZrO2", "r²SCAN+rVV10": 3.72, "r²SCAN": 3.79, "PBEsol": 3.33, "LDA": 3.3, "HSE06": 4.82}], "agreement": {"margin": 0.03, "all methods": {"on_each_member's_sign": {"agree": 3, "disagree": 0}, "on_each_pair's_order": {"agree": 2, "disagree": 0, "too_close_to_tell": 1}}, "r²SCAN against r²SCAN+rVV10": {"on_each_member's_sign": {"agree": 3, "disagree": 0}, "on_each_pair's_order": {"agree": 2, "disagree": 0, "too_close_to_tell": 1}, "mean_difference": 0.0767, "mean_absolute_difference_as_percent_of_the_mean_size": 2.0, "mean_absolute_difference_in_changes_between_members_as_percent_of_their_mean_size": 25.0}, "PBEsol against r²SCAN+rVV10": {"on_each_member's_sign": {"agree": 3, "disagree": 0}, "on_each_pair's_order": {"agree": 2, "disagree": 0, "too_close_to_tell": 1}, "mean_difference": -0.393, "mean_absolute_difference_as_percent_of_the_mean_size": 10.5, "mean_absolute_difference_in_changes_between_members_as_percent_of_their_mean_size": 12.5}, "LDA against r²SCAN+rVV10": {"on_each_member's_sign": {"agree": 3, "disagree": 0}, "on_each_pair's_order": {"agree": 2, "disagree": 0, "too_close_to_tell": 1}, "mean_difference": -0.43, "mean_absolute_difference_as_percent_of_the_mean_size": 11.4, "mean_absolute_difference_in_changes_between_members_as_percent_of_their_mean_size": 25.0}, "HSE06 against r²SCAN+rVV10": {"on_each_member's_sign": {"agree": 3, "disagree": 0}, "on_each_pair's_order": {"agree": 2, "disagree": 0, "too_close_to_tell": 1}, "mean_difference": 1.11, "mean_absolute_difference_as_percent_of_the_mean_size": 29.5, "mean_absolute_difference_in_changes_between_members_as_percent_of_their_mean_size": 25.0}}}, {"quantity": "the barrier to uniform reversal by the tetragonal structure, in meV per formula unit", "methods_and_checks": ["DFT, from structures that the learned potential PET-MAD proposed. Each semilocal functional has its own relaxations, and any other method is a single point on those of r²SCAN+rVV10. A barrier is its top over the starting state, so it leaves out the larger climb from any lower structure on the way. Barriers have no measured values. The nearest checks against measurements follow, for r²SCAN+rVV10. The steepest slope of a uniform reversal's energy against its polarisation, on the route where it's least, against the coercive fields along c of (111) HfO2 films with Ce, Y or Zr: 7.7 times as large on 5 values (mark 50%). This missed our marks. Films switch by nuclei and moving walls."], "members": [{"member": "Hf0.5Zr0.5O2", "r²SCAN+rVV10": 47.2, "r²SCAN": 48.3, "PBEsol": 44.6, "LDA": 40.0, "HSE06": 45.7}, {"member": "HfO2", "r²SCAN+rVV10": 67.8, "r²SCAN": 66.9, "PBEsol": 63.0, "LDA": 60.8, "HSE06": 62.3}, {"member": "ZrO2", "r²SCAN+rVV10": 31.6, "r²SCAN": 31.5, "PBEsol": 30.8, "LDA": 26.8, "HSE06": 31.6}], "agreement": {"margin": 2.0, "all methods": {"on_each_member's_sign": {"agree": 3, "disagree": 0}, "on_each_pair's_order": {"agree": 3, "disagree": 0}}, "r²SCAN against r²SCAN+rVV10": {"on_each_member's_sign": {"agree": 3, "disagree": 0}, "on_each_pair's_order": {"agree": 3, "disagree": 0}, "mean_difference": 0.0333, "mean_absolute_difference_as_percent_of_the_mean_size": 1.4, "mean_absolute_difference_in_changes_between_members_as_percent_of_their_mean_size": 5.5}, "PBEsol against r²SCAN+rVV10": {"on_each_member's_sign": {"agree": 3, "disagree": 0}, "on_each_pair's_order": {"agree": 3, "disagree": 0}, "mean_difference": -2.73, "mean_absolute_difference_as_percent_of_the_mean_size": 5.6, "mean_absolute_difference_in_changes_between_members_as_percent_of_their_mean_size": 11.0}, "LDA against r²SCAN+rVV10": {"on_each_member's_sign": {"agree": 3, "disagree": 0}, "on_each_pair's_order": {"agree": 3, "disagree": 0}, "mean_difference": -6.33, "mean_absolute_difference_as_percent_of_the_mean_size": 13.0, "mean_absolute_difference_in_changes_between_members_as_percent_of_their_mean_size": 6.6}, "HSE06 against r²SCAN+rVV10": {"on_each_member's_sign": {"agree": 3, "disagree": 0}, "on_each_pair's_order": {"agree": 3, "disagree": 0}, "mean_difference": -2.33, "mean_absolute_difference_as_percent_of_the_mean_size": 4.8, "mean_absolute_difference_in_changes_between_members_as_percent_of_their_mean_size": 15.2}}}, {"quantity": "the barrier to uniform reversal across the cation planes, in meV per formula unit", "methods_and_checks": ["DFT, from structures that the learned potential PET-MAD proposed. Each semilocal functional has its own relaxations, and any other method is a single point on those of r²SCAN+rVV10. A barrier is its top over the starting state, so it leaves out the larger climb from any lower structure on the way. Barriers have no measured values. The nearest checks against measurements follow, for r²SCAN+rVV10. The steepest slope of a uniform reversal's energy against its polarisation, on the route where it's least, against the coercive fields along c of (111) HfO2 films with Ce, Y or Zr: 7.7 times as large on 5 values (mark 50%). This missed our marks. Films switch by nuclei and moving walls."], "members": [{"member": "Hf0.5Zr0.5O2", "r²SCAN+rVV10": 145.0, "r²SCAN": 156.5, "PBEsol": 147.2, "LDA": 144.7, "HSE06": 174.6}, {"member": "HfO2", "r²SCAN+rVV10": 162.5, "r²SCAN": 174.3, "PBEsol": 163.1, "LDA": 160.7, "HSE06": 190.7}, {"member": "ZrO2", "r²SCAN+rVV10": 131.4, "r²SCAN": 143.1, "PBEsol": 134.9, "LDA": 132.8, "HSE06": 162.8}], "agreement": {"margin": 2.0, "all methods": {"on_each_member's_sign": {"agree": 3, "disagree": 0}, "on_each_pair's_order": {"agree": 3, "disagree": 0}}, "r²SCAN against r²SCAN+rVV10": {"on_each_member's_sign": {"agree": 3, "disagree": 0}, "on_each_pair's_order": {"agree": 3, "disagree": 0}, "mean_difference": 11.7, "mean_absolute_difference_as_percent_of_the_mean_size": 8.0, "mean_absolute_difference_in_changes_between_members_as_percent_of_their_mean_size": 1.0}, "PBEsol against r²SCAN+rVV10": {"on_each_member's_sign": {"agree": 3, "disagree": 0}, "on_each_pair's_order": {"agree": 3, "disagree": 0}, "mean_difference": 2.1, "mean_absolute_difference_as_percent_of_the_mean_size": 1.4, "mean_absolute_difference_in_changes_between_members_as_percent_of_their_mean_size": 9.3}, "LDA against r²SCAN+rVV10": {"on_each_member's_sign": {"agree": 3, "disagree": 0}, "on_each_pair's_order": {"agree": 3, "disagree": 0}, "mean_difference": -0.233, "mean_absolute_difference_as_percent_of_the_mean_size": 0.8, "mean_absolute_difference_in_changes_between_members_as_percent_of_their_mean_size": 10.3}, "HSE06 against r²SCAN+rVV10": {"on_each_member's_sign": {"agree": 3, "disagree": 0}, "on_each_pair's_order": {"agree": 3, "disagree": 0}, "mean_difference": 29.7, "mean_absolute_difference_as_percent_of_the_mean_size": 20.3, "mean_absolute_difference_in_changes_between_members_as_percent_of_their_mean_size": 10.3}}}, {"quantity": "the barrier on the lowest free path found, in meV per formula unit", "methods_and_checks": ["DFT, from structures that the learned potential PET-MAD proposed. Each semilocal functional has its own relaxations, and any other method is a single point on those of r²SCAN+rVV10. A barrier is its top over the starting state, so it leaves out the larger climb from any lower structure on the way. On a free path the rows of atoms needn't reverse in step, so its barrier depends on the cell's size. The main method is r²SCAN+rVV10. The other methods have only the saddle that is highest in the main one. Barriers have no measured values. The nearest checks against measurements follow, for r²SCAN+rVV10. The steepest slope of a uniform reversal's energy against its polarisation, on the route where it's least, against the coercive fields along c of (111) HfO2 films with Ce, Y or Zr: 7.7 times as large on 5 values (mark 50%). This missed our marks. Films switch by nuclei and moving walls."], "members": [{"member": "Hf0.5Zr0.5O2", "r²SCAN+rVV10": 41.4, "r²SCAN": 41.7, "LDA": 34.4, "HSE06": 39.7}, {"member": "HfO2", "r²SCAN+rVV10": 50.4, "r²SCAN": 55.4, "PBEsol": 50.1, "LDA": 49.1, "HSE06": 61.0}, {"member": "ZrO2", "r²SCAN+rVV10": 28.1, "r²SCAN": 28.3, "PBEsol": 27.4, "LDA": 23.1, "HSE06": 28.2}]}, {"quantity": "the polarisation that reverses by the tetragonal structure, in μC/cm²", "methods_and_checks": ["DFT, from structures that the learned potential PET-MAD proposed. Each semilocal functional has its own relaxations, and any other method is a single point on those of r²SCAN+rVV10. The nearest checks against measurements follow, for r²SCAN+rVV10. The polarisation by the tetragonal route, against spontaneous ones inferred from Y-doped HfO2 films: 12% off on 3 values (mark 20%). This met our marks. That polarisation, against √3 times the remanent one of (111) HfO2 films with Ce, Y or Zr: 2.1 times as large on 5 values (mark 20%); the changes are 46% off; 2 of 2 go the right way. This missed our marks. A remanent value counts only the part of a film that is polar and switches."], "members": [{"member": "Hf0.5Zr0.5O2", "r²SCAN+rVV10": 48.8, "r²SCAN": 47.2, "PBEsol": 49.4, "LDA": 51.3}, {"member": "HfO2", "r²SCAN+rVV10": 49.1, "r²SCAN": 47.5, "PBEsol": 49.6, "LDA": 51.8}, {"member": "ZrO2", "r²SCAN+rVV10": 48.0, "r²SCAN": 46.2, "PBEsol": 48.8, "LDA": 50.3}], "agreement": {"margin": 0.3, "all methods": {"on_each_member's_sign": {"agree": 3, "disagree": 0}, "on_each_pair's_order": {"agree": 2, "disagree": 0, "too_close_to_tell": 1}}, "r²SCAN against r²SCAN+rVV10": {"on_each_member's_sign": {"agree": 3, "disagree": 0}, "on_each_pair's_order": {"agree": 2, "disagree": 0, "too_close_to_tell": 1}, "mean_difference": -1.67, "mean_absolute_difference_as_percent_of_the_mean_size": 3.4, "mean_absolute_difference_in_changes_between_members_as_percent_of_their_mean_size": 18.2}, "PBEsol against r²SCAN+rVV10": {"on_each_member's_sign": {"agree": 3, "disagree": 0}, "on_each_pair's_order": {"agree": 2, "disagree": 0, "too_close_to_tell": 1}, "mean_difference": 0.633, "mean_absolute_difference_as_percent_of_the_mean_size": 1.3, "mean_absolute_difference_in_changes_between_members_as_percent_of_their_mean_size": 27.3}, "LDA against r²SCAN+rVV10": {"on_each_member's_sign": {"agree": 3, "disagree": 0}, "on_each_pair's_order": {"agree": 2, "disagree": 0, "too_close_to_tell": 1}, "mean_difference": 2.5, "mean_absolute_difference_as_percent_of_the_mean_size": 5.1, "mean_absolute_difference_in_changes_between_members_as_percent_of_their_mean_size": 36.4}}}, {"quantity": "the polarisation that reverses across the cation planes, in μC/cm²", "methods_and_checks": ["DFT, from structures that the learned potential PET-MAD proposed. Each semilocal functional has its own relaxations, and any other method is a single point on those of r²SCAN+rVV10. The nearest checks against measurements follow, for r²SCAN+rVV10. The polarisation by the tetragonal route, against spontaneous ones inferred from Y-doped HfO2 films: 12% off on 3 values (mark 20%). This met our marks. That polarisation, against √3 times the remanent one of (111) HfO2 films with Ce, Y or Zr: 2.1 times as large on 5 values (mark 20%); the changes are 46% off; 2 of 2 go the right way. This missed our marks. A remanent value counts only the part of a film that is polar and switches."], "members": [{"member": "Hf0.5Zr0.5O2", "r²SCAN+rVV10": 66.2, "r²SCAN": 67.5, "PBEsol": 66.2, "LDA": 66.2}, {"member": "HfO2", "r²SCAN+rVV10": 67.1, "r²SCAN": 68.3, "PBEsol": 67.0, "LDA": 66.8}, {"member": "ZrO2", "r²SCAN+rVV10": 66.5, "r²SCAN": 67.7, "PBEsol": 66.3, "LDA": 66.6}], "agreement": {"margin": 0.3, "all methods": {"on_each_member's_sign": {"agree": 3, "disagree": 0}, "on_each_pair's_order": {"agree": 1, "disagree": 0, "too_close_to_tell": 2}}, "r²SCAN against r²SCAN+rVV10": {"on_each_member's_sign": {"agree": 3, "disagree": 0}, "on_each_pair's_order": {"agree": 2, "disagree": 0, "too_close_to_tell": 1}, "mean_difference": 1.23, "mean_absolute_difference_as_percent_of_the_mean_size": 1.9, "mean_absolute_difference_in_changes_between_members_as_percent_of_their_mean_size": 11.1}, "PBEsol against r²SCAN+rVV10": {"on_each_member's_sign": {"agree": 3, "disagree": 0}, "on_each_pair's_order": {"agree": 2, "disagree": 0, "too_close_to_tell": 1}, "mean_difference": -0.1, "mean_absolute_difference_as_percent_of_the_mean_size": 0.2, "mean_absolute_difference_in_changes_between_members_as_percent_of_their_mean_size": 22.2}, "LDA against r²SCAN+rVV10": {"on_each_member's_sign": {"agree": 3, "disagree": 0}, "on_each_pair's_order": {"agree": 1, "disagree": 0, "too_close_to_tell": 2}, "mean_difference": -0.0667, "mean_absolute_difference_as_percent_of_the_mean_size": 0.2, "mean_absolute_difference_in_changes_between_members_as_percent_of_their_mean_size": 44.4}}}]}